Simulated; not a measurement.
{"material": "amorphous SiO₂/largely crystalline HfO₂ with an oxide layer of 75% Li and 25% Mo", "family": "dipole layers between amorphous silica and largely crystalline hafnia", "design": {"dopant": "Mo", "codopant": "Li", "share": 75}, "added_cations_1e14_per_cm2": {"Li": 5.44, "Mo": 1.81}, "method": "Learned potentials made this structure. NEP89 quenched the two films, and PET-MAD relaxed them, and then, with every mass set to 25 u, melted the middle of the stack at 5000 K, held it at 3200 K for 4.5 ps, cooled it to 1400 K in 9 ps and then to 100 K, and relaxed it. r²SCAN at 500 eV (PAW, Γ point, dipole correction) then relaxed it for up to 12 steps, towards 0.12 eV/Å. Atoms tagged 0 stayed where the potentials put them, and those tagged 2 moved as one body. The undoped stacks' and crystalline oxides' values were calculated beforehand in the DFT code, with the same PAW files. A threshold shift is the vacuum step of a blank, which is the same stack with a layer of HfO₂, less this stack's.", "check_against_measurements": "This method missed its check: for six elements, differences between mean shifts were 0.32 V off, where 0.25 was allowed and predicting no change gives 0.44. That supports a large change's direction, and not its size. The other quantities are unchecked. No measured shift was compared for Li. No measured shift was compared for Mo.", "limits": "There is no silicon channel, gate metal or fixed charge, and the layer was put at the interface by hand. The potentials have no explicit long-range electrostatics. PET-MAD's energies favour large dipoles more than r²SCAN's do, so it probably exaggerates differences between layers. The slab's free faces can set its gap. The melt's height is fixed by an assumed volume for each oxide, which the added thickness mostly repeats.", "note": "This is one small glass. Its step scatters from glass to glass by 0.6 to 1.2 V, depending on the layer, so only the mean of many is a prediction. A state's shares are as the DFT code divides it among the atoms, and another division would give other shares.", "zero_of_the_shifts": "The blank only adds HfO₂ to HfO₂, which should shift nothing, yet its vacuum step lies 0.26 ± 0.05 V from that of the stack with no layer, for an unknown cause. So the zero of these shifts is unsure by about that much, and those from the blank were mostly more negative than the measured ones.", "threshold_shift_of_all_cells_V": {"mean": -0.818, "standard_error": 0.082, "cells": 128, "mean_from_the_stack_with_no_layer": -0.553}, "r2SCAN": {"vacuum_step_hafnia_less_silica_eV": -1.077, "slab_gap_eV": 2.714, "highest_filled_state_shares": {"O": 0.95, "Si": 0.0, "Hf": 0.05, "Li": 0.0, "Mo": 0.0}, "lowest_empty_state_shares": {"O": 0.37, "Si": 0.0, "Hf": 0.04, "Li": 0.01, "Mo": 0.58}, "threshold_shift_V": -0.213, "largest_force_left_eV_per_angstrom": 0.104, "dopants": {"Li": {"effective_coordination_number": 3.07, "oxygen_bond_angstrom": 1.953, "share_of_its_oxygens_on_Si": 0.19, "share_of_its_oxygens_on_Hf": 0.75}, "Mo": {"effective_coordination_number": 4.02, "oxygen_bond_angstrom": 1.79, "share_of_its_oxygens_on_Si": 0.22, "share_of_its_oxygens_on_Hf": 0.33}}, "Si_O_Si_bridges": 45, "oxygens_on_one_Si": 6, "O_O_bonds": 0}, "structure_from_the_learned_potentials": {"cell_angstrom": [10.5, 10.5, 29.0], "elements": "O Si O Si O O O Si Si Si Si O O O O O O O Si O O O O O O O O Si Si O O O Si Si Si Si O O O O O Si O Si Si O O Si O O O Si Si Si O O Si O O O O O O O O O O Si Si O O Si O O O Hf Hf O O O O Hf Hf O O Hf O O O Hf Hf O Hf O O O O O O Hf Hf Hf O Hf Hf O O O O O O O O O Hf Hf Hf O O O O Hf Hf O O O Hf O O Hf O Hf Hf O Hf O O O O Hf O O O O Li Li Li O O O O O O O Li O Mo Mo O Li Li", "tags": "00011100100010000111001100100010110000110000111000011111110011111011111012211122112222122111112111222211121111111112222122222211112121212212222211111111111111111", "positions_angstrom": [[5.39, 8.342, 6.111], [2.246, 3.444, 6.195], [2.34, 6.485, 8.179], [2.187, 9.784, 13.071], [9.142, 5.282, 10.959], [7.18, 6.925, 13.057], [1.194, 2.421, 5.477], [0.856, 8.887, 6.693], [7.841, 4.569, 10.32], [4.861, 2.137, 6.809], [2.404, 6.354, 6.55], [0.125, 1.775, 7.802], [9.443, 9.425, 10.882], [1.341, 10.381, 6.256], [5.27, 7.155, 8.426], [6.27, 3.005, 6.821], [5.158, 4.375, 8.67], [3.344, 3.757, 10.434], [1.315, 1.481, 11.474], [4.633, 6.601, 11.981], [3.773, 2.955, 5.902], [7.704, 4.504, 8.705], [6.944, 1.56, 12.736], [3.128, 4.69, 13.06], [3.962, 6.274, 6.181], [1.108, 8.76, 8.291], [2.556, 7.774, 10.437], [6.443, 4.4, 7.674], [5.823, 9.786, 6.724], [7.312, 9.922, 6.136], [7.378, 0.454, 10.432], [1.628, 7.661, 5.955], [6.078, 5.922, 12.293], [6.911, 1.825, 11.137], [0.986, 2.712, 8.782], [5.941, 8.342, 9.282], [6.418, 5.698, 6.682], [5.719, 9.681, 8.353], [2.381, 0.335, 11.859], [0.616, 9.232, 13.002], [4.353, 1.982, 8.36], [0.433, 1.247, 6.299], [5.031, 0.62, 6.251], [8.786, 10.09, 6.688], [9.845, 10.034, 12.331], [5.034, 8.656, 10.601], [3.247, 8.598, 12.782], [1.553, 7.498, 9.192], [9.752, 8.802, 6.425], [9.444, 0.815, 5.836], [1.853, 4.984, 5.86], [2.442, 4.151, 11.742], [0.104, 5.278, 10.308], [3.855, 7.907, 11.425], [10.342, 1.043, 11.997], [1.611, 2.855, 12.211], [7.406, 0.559, 13.957], [5.48, 2.362, 10.624], [0.121, 3.906, 9.429], [8.699, 10.322, 8.304], [7.508, 8.348, 9.641], [6.63, 5.5, 10.835], [5.963, 4.593, 13.174], [0.201, 6.716, 9.586], [1.499, 1.683, 9.896], [2.088, 3.343, 7.794], [1.347, 5.269, 11.327], [8.293, 9.785, 9.777], [4.544, 3.122, 9.528], [7.924, 3.05, 10.869], [6.108, 10.318, 14.579], [5.295, 6.881, 6.824], [2.428, 7.653, 16.181], [7.769, 0.514, 23.519], [7.441, 9.264, 21.705], [5.094, 2.136, 19.367], [5.549, 1.225, 15.957], [0.411, 7.526, 19.791], [10.21, 0.519, 23.468], [4.912, 9.27, 21.509], [8.073, 9.163, 18.851], [4.378, 4.565, 14.528], [1.078, 4.014, 21.994], [2.518, 4.013, 23.521], [4.959, 7.519, 23.467], [8.914, 5.764, 23.094], [0.208, 8.976, 17.554], [7.769, 4.014, 23.523], [2.191, 2.264, 21.706], [2.265, 4.342, 17.87], [4.578, 9.485, 19.39], [3.75, 0.756, 19.185], [4.27, 6.973, 16.595], [6.173, 0.448, 19.951], [2.519, 0.513, 23.52], [9.179, 3.722, 18.999], [1.359, 2.503, 17.559], [1.113, 4.077, 19.812], [7.441, 2.265, 21.707], [3.663, 5.763, 23.095], [3.664, 9.262, 23.094], [6.328, 4.016, 21.996], [3.243, 6.231, 18.464], [7.078, 7.644, 18.122], [9.972, 9.582, 19.286], [2.191, 9.264, 21.706], [2.849, 8.697, 19.129], [3.301, 4.926, 16.241], [8.347, 6.239, 18.656], [0.733, 5.73, 17.758], [3.839, 3.765, 18.964], [6.204, 4.018, 19.868], [8.036, 5.054, 15.088], [9.314, 0.936, 18.41], [0.058, 2.263, 19.241], [1.078, 0.514, 21.995], [8.915, 2.265, 23.096], [10.21, 4.019, 23.465], [10.164, 2.271, 21.51], [5.873, 7.477, 19.85], [7.769, 7.514, 23.52], [1.079, 7.514, 21.992], [8.914, 9.264, 23.095], [2.518, 7.513, 23.518], [10.163, 9.273, 21.509], [10.162, 5.773, 21.509], [4.912, 5.542, 19.43], [7.763, 1.554, 15.192], [9.802, 7.136, 14.532], [10.018, 5.53, 19.391], [2.191, 5.763, 21.706], [1.617, 7.651, 18.059], [6.328, 7.514, 21.994], [2.373, 0.006, 14.487], [6.328, 0.514, 21.994], [5.798, 5.932, 17.681], [7.441, 5.763, 21.708], [10.21, 7.519, 23.465], [5.294, 2.893, 15.063], [3.664, 2.263, 23.096], [4.913, 2.27, 21.512], [4.959, 4.018, 23.467], [4.96, 0.516, 23.466], [4.912, 5.773, 21.511], [9.099, 1.512, 16.511], [7.504, 0.554, 18.655], [1.253, 7.054, 14.789], [2.02, 2.791, 14.914], [6.235, 1.782, 17.713], [0.823, 0.492, 19.929], [3.592, 1.028, 16.503], [8.626, 10.083, 13.421], [0.228, 0.766, 15.824], [5.04, 6.415, 14.924], [7.078, 3.322, 14.184], [5.227, 8.646, 17.545], [1.909, 1.366, 15.811], [8.108, 6.715, 14.676], [7.568, 7.712, 16.065], [10.242, 9.439, 15.827], [7.525, 4.396, 18.479]]}, "structure_after_r2SCAN": {"cell_angstrom": [10.5, 10.5, 29.0], "elements": "O Si O Si O O O Si Si Si Si O O O O O O O Si O O O O O O O O Si Si O O O Si Si Si Si O O O O O Si O Si Si O O Si O O O Si Si Si O O Si O O O O O O O O O O Si Si O O Si O O O Hf Hf O O O O Hf Hf O O Hf O O O Hf Hf O Hf O O O O O O Hf Hf Hf O Hf Hf O O O O O O O O O Hf Hf Hf O O O O Hf Hf O O O Hf O O Hf O Hf Hf O Hf O O O O Hf O O O O Li Li Li O O O O O O O Li O Mo Mo O Li Li", "tags": "00011100100010000111001100100010110000110000111000011111110011111011111012211122112222122111112111222211121111111112222122222211112121212212222211111111111111111", "positions_angstrom": [[5.39, 8.342, 6.111], [2.246, 3.444, 6.195], [2.34, 6.485, 8.179], [2.183, 9.664, 13.04], [9.142, 5.261, 10.958], [7.112, 6.664, 13.135], [1.194, 2.421, 5.477], [0.856, 8.887, 6.693], [7.86, 4.509, 10.322], [4.861, 2.137, 6.809], [2.404, 6.354, 6.55], [0.125, 1.775, 7.802], [9.506, 9.36, 10.787], [1.341, 10.381, 6.256], [5.27, 7.155, 8.426], [6.27, 3.005, 6.821], [5.158, 4.375, 8.67], [3.385, 3.719, 10.5], [1.3, 1.441, 11.478], [4.596, 6.474, 11.944], [3.773, 2.955, 5.902], [7.704, 4.504, 8.705], [6.992, 1.499, 12.742], [3.007, 4.638, 13.146], [3.962, 6.274, 6.181], [1.108, 8.76, 8.291], [2.582, 7.759, 10.406], [6.443, 4.4, 7.674], [5.823, 9.786, 6.724], [7.312, 9.922, 6.136], [7.398, 0.388, 10.452], [1.628, 7.661, 5.955], [5.993, 5.724, 12.315], [6.954, 1.778, 11.138], [0.986, 2.712, 8.782], [5.941, 8.342, 9.282], [6.418, 5.698, 6.682], [5.719, 9.681, 8.353], [2.376, 0.323, 11.92], [0.62, 9.127, 12.908], [4.353, 1.982, 8.36], [0.433, 1.247, 6.299], [5.031, 0.62, 6.251], [8.786, 10.09, 6.688], [9.856, 9.937, 12.262], [5.073, 8.593, 10.627], [3.275, 8.524, 12.732], [1.553, 7.498, 9.192], [9.752, 8.802, 6.425], [9.444, 0.815, 5.836], [1.853, 4.984, 5.86], [2.417, 4.121, 11.767], [0.106, 5.277, 10.308], [3.877, 7.821, 11.404], [10.331, 0.966, 11.979], [1.542, 2.839, 12.19], [7.382, 0.361, 13.885], [5.536, 2.331, 10.6], [0.121, 3.906, 9.429], [8.699, 10.322, 8.304], [7.514, 8.321, 9.602], [6.613, 5.358, 10.87], [5.809, 4.356, 13.122], [0.202, 6.712, 9.583], [1.499, 1.673, 9.898], [2.088, 3.343, 7.794], [1.361, 5.262, 11.312], [8.311, 9.744, 9.758], [4.569, 3.11, 9.545], [7.989, 2.98, 10.84], [6.048, 10.113, 14.409], [5.295, 6.881, 6.824], [2.344, 7.163, 16.265], [7.702, -0.016, 23.579], [7.373, 8.734, 21.765], [5.046, 1.614, 19.401], [5.537, 0.914, 15.918], [0.346, 7.007, 19.86], [10.142, -0.011, 23.528], [4.845, 8.74, 21.569], [8.012, 8.648, 18.901], [4.296, 4.245, 14.555], [1.011, 3.484, 22.054], [2.451, 3.482, 23.581], [4.892, 6.988, 23.527], [8.847, 5.234, 23.154], [0.166, 8.478, 17.629], [7.701, 3.484, 23.583], [2.124, 1.734, 21.766], [2.222, 3.866, 17.938], [4.544, 8.97, 19.45], [3.707, 0.232, 19.21], [4.2, 6.524, 16.704], [6.13, -0.061, 19.994], [2.452, -0.017, 23.58], [9.124, 3.193, 19.106], [1.304, 2.038, 17.595], [1.067, 3.56, 19.864], [7.374, 1.735, 21.767], [3.596, 5.233, 23.155], [3.597, 8.732, 23.154], [6.261, 3.485, 22.055], [3.172, 5.709, 18.559], [7.04, 7.117, 18.181], [9.904, 9.069, 19.348], [2.124, 8.734, 21.766], [2.825, 8.163, 19.187], [3.233, 4.482, 16.29], [8.287, 5.694, 18.706], [0.663, 5.222, 17.818], [3.795, 3.246, 18.998], [6.147, 3.496, 19.925], [8.065, 4.677, 14.973], [9.273, 0.424, 18.445], [0.008, 1.741, 19.299], [1.01, -0.016, 22.055], [8.847, 1.734, 23.156], [10.142, 3.489, 23.524], [10.096, 1.741, 21.57], [5.838, 6.949, 19.909], [7.702, 6.984, 23.58], [1.011, 6.984, 22.052], [8.847, 8.734, 23.155], [2.451, 6.982, 23.578], [10.095, 8.743, 21.568], [10.095, 5.243, 21.569], [4.863, 5.02, 19.491], [7.743, 1.223, 15.214], [9.82, 6.809, 14.549], [9.957, 5.003, 19.454], [2.124, 5.232, 21.766], [1.547, 7.141, 18.149], [6.261, 6.984, 22.054], [2.402, -0.279, 14.516], [6.26, -0.017, 22.054], [5.721, 5.437, 17.735], [7.374, 5.233, 21.768], [10.142, 6.989, 23.525], [5.293, 2.606, 15.07], [3.596, 1.733, 23.156], [4.846, 1.74, 21.572], [4.891, 3.488, 23.527], [4.892, -0.015, 23.526], [4.845, 5.242, 21.57], [9.088, 0.964, 16.521], [7.443, 0.038, 18.664], [1.268, 6.322, 14.898], [1.944, 2.454, 14.926], [6.19, 1.312, 17.732], [0.757, -0.026, 19.991], [3.586, 0.734, 16.508], [8.589, 9.92, 13.283], [0.256, 0.293, 15.846], [4.974, 6.046, 15.014], [7.017, 3.077, 14.141], [5.205, 8.152, 17.608], [1.883, 1.034, 15.858], [8.126, 6.36, 14.68], [7.559, 7.232, 16.126], [10.537, 8.908, 15.829], [7.478, 3.836, 18.552]]}, "run_times": ["melt and quench of 2 cells with the learned potential PET-MAD, 64 runs (161 atoms): 2,026 to 5,312 s each on 4 vCPUs (AMD EPYC, Intel Xeon).", "r²SCAN relaxation, 128 runs (161 atoms): 101 to 1,311 s each on 16 vCPUs (AMD EPYC, Intel Xeon).", "HSE06 single point, 4 runs (161 atoms): 416 to 1,036 s each on 16 vCPUs (AMD EPYC, Intel Xeon)."]}